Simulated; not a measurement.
{"formula": "YMoN3", "space_group": "P2_1/m", "property": "electric field gradients and quadrupole couplings", "method": {"name": "r²SCAN", "program": "dft", "known_error": "In our tests on 74 crystals, 83 quadrupole couplings of various elements lay typically 10% from the measured ones, and within 25% four times in five, though small ones can be far off."}, "notes": ["The gradients are for atoms at rest. Vzz is the tensor's principal value of largest size. A coupling is the size of eQVzz/h, for the isotope's tabulated quadrupole moment Q (Stone, IAEA, INDC(NDS)-0833, 2021). A site's number counts its element's sites in the structure's order.", "The remaining notes are on the crystal's structure and ground state.", "The gap in r²SCAN is typically 20 to 30% too narrow, by our tests."], "structure": {"cell": {"a": 5.703, "b": 3.632, "c": 7.932, "beta": 109.13}, "sites": [["Y", "2e", 0.1997, 0.25, 0.3981], ["Mo", "2e", 0.3888, 0.25, 0.8177], ["N", "2e", 0.0751, 0.25, 0.652], ["N", "2e", 0.5641, 0.25, 0.6635], ["N", "2e", 0.6295, 0.25, 0.0923]], "relaxed_in": "r²SCAN", "starting_structure": "a calculated one from the Alexandria database"}, "values": {"sites": {"Y": {"Vzz_1e21_V_per_m2": 12.7, "asymmetry": 0.08}, "Mo": {"Vzz_1e21_V_per_m2": 11.1, "asymmetry": 0.28, "isotope": "95Mo", "quadrupole_coupling_size_MHz": 5.92, "highest_NQR_line_MHz": 1.75}, "N1": {"Vzz_1e21_V_per_m2": -2.32, "asymmetry": 0.43, "Vzz_axis": "at 26° to its shortest bond (to Mo)", "isotope": "14N", "quadrupole_coupling_size_MHz": 1.15, "highest_NQR_line_MHz": 0.985}, "N2": {"Vzz_1e21_V_per_m2": -0.98, "asymmetry": 0.05, "Vzz_axis": "towards a neighbouring Mo", "isotope": "14N", "quadrupole_coupling_size_MHz": 0.485, "highest_NQR_line_MHz": 0.37}, "N3": {"Vzz_1e21_V_per_m2": -2.09, "asymmetry": 0.06, "Vzz_axis": "at 68° to its shortest bond (to Mo)", "isotope": "14N", "quadrupole_coupling_size_MHz": 1.03, "highest_NQR_line_MHz": 0.79}}}, "ground_state": {"method": "r²SCAN", "program": "dft", "energy_above_hull_meV_per_atom": 51, "magnetic_order": "none"}, "notes_on_the_results": {"notes": ["By Löwdin's projections, N1's p orbital along the axis of Vzz holds 1.42 electrons, and the two across it 1.36 each on average; N2's p orbital along the axis of Vzz holds 1.35 electrons, and the two across it 1.40 each on average; N3's p orbital along the axis of Vzz holds 1.48 electrons, and the two across it 1.36 each on average. These counts move charge from anions to cations, so they compare only between sites with like neighbours, and to about 0.03 electron. In our tests an imbalance of under 0.2 electron followed the gradient poorly.", "The remaining notes are on the crystal's structure and ground state.", "The crystal lies 51 meV per atom above another structure of this formula, one from the Materials Project in space group C2/c."]}, "run_times": {"this_property": ["r²SCAN single point with electric field gradients (10 atoms, 240 k-points): 13 s on 4 vCPUs (AMD EPYC).", "r²SCAN single point (10 atoms, 240 k-points): 19 s on 4 vCPUs (AMD EPYC).", "Together these used 2.1 vCPU-minutes."]}}